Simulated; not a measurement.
{"formula": "BiSbTe3", "space_group": "P2/m", "property": "a dopant's or impurity's charge states, levels and formation energy", "of": {"defect": "interstitial Ti"}, "series": ["Guests between the atoms in BiSbTe3 (P2/m)", "Ti between the atoms in different crystals"], "results": {"r²SCAN+rVV10": {"method": {"name": "r²SCAN+rVV10 supercell at one k-point, searched from several starting structures in PBEsol, corrected for its size, and set against HSE06's band edges, with the energies of the states that are stable or nearly so from a larger supercell of 100 atoms at four k-points", "program": "VASP 6.6.1 for the supercells and the alignment of the band edges, and our DFT code for the host's permittivities, gap in HSE06 and competing phases, with our own scripts for the search, the relaxations and the size correction", "known_error": "As it's run here, against 10 measured levels of interstitials (all in Si or Ge), this method was 0.08 eV off on average, or 7% of the gap (18% at worst), where guessing mid-gap is 27% off. Any that it didn't find in the gap (2) count as at its edge. That passed our mark. For impurities of all sorts it missed our pass mark in Ge, since it lacked over a fifth of the levels and it often mistook the change from one guest to another: 29 levels were 24% of the gap off on average, and mostly too high. The tests of the method as it's run here weren't blind: the calculation, and our rules for which values count, were refined after results on those cases had been seen, though nothing was fitted to them. Formation energies were checked only for 8 interstitial 3d metals in Si, and were 0.43 eV (16%) from measured ones on average, and mostly too low.", "formation_energies": "They are VASP's, all lowered by 0.07 eV, which is our DFT code's difference from it on single points at a charge of +2, each with its own elements. That is because VASP's PAW files here are lighter."}, "values": {"host_band_gap_in_HSE06_eV": 0.6, "stable_charges": [3, 2, 0], "further_charges_may_be_stable": true, "transition_levels": [{"charges": "+3/+2", "above_valence_band_eV": 0.3, "below_conduction_band_eV": 0.3}, {"charges": "+2/0", "above_valence_band_eV": 0.59, "below_conduction_band_eV": 0.01}], "formation_energy_with_fermi_level_at_valence_band_top_eV": {"+4": 0.85, "+3": 0.85, "+2": 1.15, "+1": 1.75, "0": 2.34, "-1": 3.16, "-2": 4.04}, "formation_energy_with_fermi_level_in_mid_gap_eV": 1.76, "growth_for_these_energies": {"favours_the_defect": "most", "chemical_potentials_from_elements_at_0_K_eV": {"Ti": -2.07}, "in_equilibrium_with": ["elemental Sb", "solid Sb₂Te₃ from the Materials Project", "solid TiTe₂ from the Materials Project"]}, "unpaired_electrons": {"+3": 1, "+2": null, "0": 2}, "capture_of_a_carrier": {"check_of_the_relaxation_energy": {"method": "r²SCAN+rVV10 in VASP, on its own structures, corrected for each cell's size", "in_the_first_supercell_at_one_k_point_eV": 0.01, "in_100_atoms_with_four_k_points_eV": 0.01}, "charge_before": 3, "captures": "electron", "zero_phonon_line_eV": 0.3, "relaxation_energy_eV": 0.01, "mean_phonon_energy_meV": null, "huang_rhys_factor": null, "classical_barrier_to_nonradiative_capture_eV": null, "emission_peak_if_radiative_eV": 0.29, "emission_width_at_300_K_eV": 0.05}}, "bader_charges": {"method": "Bader's partition of r²SCAN+rVV10's density in our DFT code, on VASP's structures and spins, in units of e. They are usually much smaller than formal charges.", "by_the_cell's_charge": {"+3": {"guest": 1.43, "nearest_neighbours": [{"element": "Te", "count": 6, "mean_charge": -0.51, "in_the_perfect_crystal": -0.38}]}, "+2": {"guest": 1.32, "nearest_neighbours": [{"element": "Sb", "count": 1, "mean_charge": 0.47, "in_the_perfect_crystal": 0.6}, {"element": "Te", "count": 6, "mean_charge": -0.51, "in_the_perfect_crystal": -0.38}]}, "0": {"guest": 1.26, "nearest_neighbours": [{"element": "Sb", "count": 1, "mean_charge": 0.14, "in_the_perfect_crystal": 0.6}, {"element": "Te", "count": 6, "mean_charge": -0.52, "in_the_perfect_crystal": -0.38}]}}}, "second_code": {"method": "Our DFT code repeated the stable states in r²SCAN+rVV10 as single points on VASP's structures and spins, with its own PAW files and its own energies of the elements. It then searched each for a lower electronic state, with the spin free and the atoms held. The structures, the band edges, any change in a larger supercell and any hydrogen-like estimate are taken from the first calculation, so those aren't checked.", "levels_above_valence_band": {"(+3/+2)": {"VASP_eV": 0.3, "dft_eV": 0.31, "difference_as_percent_of_the_gap": 1.8}, "(+2/0)": {"VASP_eV": 0.59, "dft_eV": 0.6, "difference_as_percent_of_the_gap": 1.3}}, "formation_energy_from_the_elements_in_mid_gap": {"VASP_eV": -0.24, "dft_eV": -0.31, "difference_as_percent": -29.7}, "search_by_charge": {"+3": "It found no state more than 0.05 eV lower.", "+2": "It found no state more than 0.05 eV lower.", "0": "It found no state more than 0.05 eV lower."}}}, "HSE06": {"method": {"name": "HSE06 supercell at one k-point, with the atoms relaxed from where r²SCAN+rVV10 left them after a search in PBEsol, and corrected for its size, with r²SCAN+rVV10's changes of energy in a larger supercell of 100 atoms at four k-points", "program": "Our DFT code, after the semilocal runs in VASP 6.6.1, with our own scripts for the search, the relaxations and the size correction", "known_error": "As it's run here, against 9 measured levels of interstitials (all in Si or Ge), this method was 0.13 eV off on average, or 12% of the gap (28% at worst), where guessing mid-gap is 26% off. Any that it didn't find in the gap (2) count as at its edge. That missed our pass mark, since it lacked over a fifth of the levels. It gave no value for 1 more. For impurities of all sorts it missed our pass mark in Ge, since it lacked over a fifth of the levels and it often mistook the change from one guest to another: 30 levels were 24% of the gap off on average, and mostly too high. The tests of the method as it's run here weren't blind: the calculation, and our rules for which values count, were refined after results on those cases had been seen, though nothing was fitted to them."}, "values": {"host_band_gap_eV": 0.63, "stable_charges": null, "transition_levels": [{"charges": "+3/+2", "above_valence_band_eV": 0.24, "below_conduction_band_eV": 0.39}, {"charges": "+2/+1", "above_valence_band_eV": null, "below_conduction_band_eV": null}, {"charges": "+1/0", "above_valence_band_eV": null, "below_conduction_band_eV": null}], "capture_of_a_carrier": {"check_of_the_relaxation_energy": {"method": "r²SCAN+rVV10 in VASP, on its own structures, corrected for each cell's size", "in_the_first_supercell_at_one_k_point_eV": 0.01, "in_100_atoms_with_four_k_points_eV": 0.01}, "charge_before": 3, "captures": "electron", "zero_phonon_line_eV": 0.39, "relaxation_energy_eV": 0.08, "mean_phonon_energy_meV": null, "huang_rhys_factor": null, "classical_barrier_to_nonradiative_capture_eV": null, "emission_peak_if_radiative_eV": 0.31, "emission_width_at_300_K_eV": 0.15}}}, "DD-RSH-CAM": {"method": {"name": "DD-RSH-CAM supercell at one k-point, with the atoms relaxed from where r²SCAN+rVV10 left them after a search in PBEsol, and corrected for its size, with r²SCAN+rVV10's changes of energy in a larger supercell of 100 atoms at four k-points", "program": "Our DFT code, after the semilocal runs in VASP 6.6.1, with our own scripts for the search, the relaxations and the size correction", "known_error": "As it's run here, against 9 measured levels of interstitials (all in Si or Ge), this method was 0.23 eV off on average, or 20% of the gap (54% at worst), and mostly too high, where guessing mid-gap is 26% off. Any that it didn't find in the gap (2) count as at its edge. That missed our pass mark, since it lacked over a fifth of the levels. It gave no value for 1 more. For impurities of all sorts it missed our pass mark in Ge, since it lacked over a fifth of the levels and it often mistook the change from one guest to another: 30 levels were 23% of the gap off on average, and mostly too high. The tests of the method as it's run here weren't blind: the calculation, and our rules for which values count, were refined after results on those cases had been seen, though nothing was fitted to them."}, "values": {"host_band_gap_eV": 0.47, "stable_charges": null, "transition_levels": [{"charges": "+3/+2", "above_valence_band_eV": 0.04, "below_conduction_band_eV": 0.43}, {"charges": "+2/+1", "above_valence_band_eV": null, "below_conduction_band_eV": null}, {"charges": "+1/0", "above_valence_band_eV": null, "below_conduction_band_eV": null}]}}}, "agreement": "This defect has no settled list of stable charges in HSE06 or DD-RSH-CAM, so the functionals aren't compared on those, or on whether it has donor or acceptor levels. The one level that can be compared is (+3/+2): r²SCAN+rVV10, HSE06 and DD-RSH-CAM put it 50%, 38% and 9% of the way up their gaps, and differ by 41% of the gap. Levels that aren't settled in HSE06 and DD-RSH-CAM are left out of this comparison, and may differ more. These results aren't independent: the hybrids start from r²SCAN+rVV10's structures and spins, or from each other's, and try no other charge, and r²SCAN+rVV10 takes HSE06's band edges.", "formation_energy_from_the_elements_in_mid_gap": {"about": "The guest comes from its element at 0 K, and any atom that it replaces returns to its own, so no compound limits their chemical potentials. The Fermi level is in the middle of HSE06's gap, and each method has its own lowest charge there. The elements have r²SCAN's structures and magnetic orders in each method, but for weak moments and moves worth under 0.05 eV, and any change that r²SCAN found in a larger supercell is added in each. Unless it's noted otherwise, the r²SCAN and rev-vdW-DF2 values are VASP's, shifted by our DFT code's difference from it on single points in r²SCAN. The HSE06 value comes from the same code and supercells as its levels, with no dispersion forces. The rev-vdW-DF2 value comes from single points in VASP on r²SCAN's structures and spins, at each charge within 0.5 eV of the lowest in r²SCAN. HSE06's and rev-vdW-DF2's formation energies haven't been checked against measurements. The charge in mid-gap is +2 in r²SCAN+rVV10, +3 in rev-vdW-DF2.", "r²SCAN+rVV10": {"program": "VASP, shifted towards our DFT code", "charge": 2, "energy_eV": -0.31}, "HSE06": {"no_value": "It isn't settled in this method."}, "rev-vdW-DF2": {"program": "VASP, shifted towards our DFT code", "charge": 3, "energy_eV": 0.06}, "agreement": {"on_the_sign": "too near zero to tell", "spread_eV": 0.37, "spread_as_percent_of_the_mean_size": 200}}, "explaining_quantities": {"about": "These are for the first supercell, and the charges that came out stable, except those whose energy is only an estimate. Each functional relaxes from the last one's structure, and stops once it's predicted to gain under 8 meV more (16 in r²SCAN, after its first step), so distances may be a few hundredths of an Å off its own minimum, or still the last one's. One k-point can split bonds that should be equal, by as much as 6% for a soft centre in a narrow gap, and so a splitting of that size doesn't show a real distortion. A guest's move off its site may be false too. Orbitals are Kohn–Sham ones at the supercell's one k-point, which misses the band edges, and count from that functional's own valence-band top with no correction for the cell's charge, so they aren't transition levels. The nearest atoms needn't all be bonded.", "host_band_edges_on_r²SCAN+rVV10's_structure_with_the_mean_potentials_aligned": {"r²SCAN+rVV10": {"valence_band_top_eV": 0.0, "conduction_band_bottom_eV": 0.44}, "HSE06": {"valence_band_top_eV": -0.16, "conduction_band_bottom_eV": 0.44}}, "host_static_permittivity_in_r²SCAN_principal_values": [27.1, 157.0, 159.9], "r²SCAN+rVV10": {"moments_and_shares": "within VASP's atomic spheres", "by_charge": {"+3": {"nearest_atoms_Å": {"Te": [2.81, 2.82, 2.83, 2.85, 2.88, 2.89], "Sb": [3.46, 3.49]}, "largest_move_of_a_host_atom_Å": 0.29, "the_cell's_moment_μB": 1, "moment_on_the_guest_μB": 0.91, "highest_filled_orbital": {"eV": -0.2, "percent_on_the_guest": 68}, "lowest_empty_orbital": {"eV": 0.34, "percent_on_the_guest": 67}}, "+2": {"is_settled": false, "nearest_atoms_Å": {"Te": [2.83, 2.83, 2.88, 2.91, 2.97, 3.02], "Sb": [3.03]}, "largest_move_of_a_host_atom_Å": 0.18, "the_cell's_moment_μB": 2, "moment_on_the_guest_μB": 1.29, "highest_filled_orbital": {"eV": 0.0, "percent_on_the_guest": 68}, "lowest_empty_orbital": {"eV": 0.51, "percent_on_the_guest": 40}}, "0": {"nearest_atoms_Å": {"Sb": [2.75], "Te": [2.82, 2.85, 2.86, 2.93, 3.06, 3.15]}, "largest_move_of_a_host_atom_Å": 0.4, "the_cell's_moment_μB": 2, "moment_on_the_guest_μB": 1.22, "highest_filled_orbital": {"eV": 0.3, "percent_on_the_guest": 46}, "lowest_empty_orbital": {"eV": 0.61, "percent_on_the_guest": 5}}}}, "HSE06": {"moments_and_shares": "Hirshfeld's and Voronoi's, in our DFT code", "by_charge": {"+3": {"is_settled": false, "nearest_atoms_Å": {"Te": [2.79, 2.8, 2.84, 2.85, 2.86, 2.88], "Sb": [3.46, 3.47]}, "largest_move_of_a_host_atom_Å": 0.26, "the_cell's_moment_μB": 1, "moment_on_the_guest_μB": 0.95, "highest_filled_orbital": {"eV": -0.25, "percent_on_the_guest": 2}, "lowest_empty_orbital": {"eV": 0.87, "percent_on_the_guest": 12}}, "+2": {"is_settled": false, "nearest_atoms_Å": {"Te": [2.87, 2.88, 2.88, 2.88, 2.91, 2.92], "Sb": [3.44, 3.44]}, "largest_move_of_a_host_atom_Å": 0.24, "the_cell's_moment_μB": 2, "moment_on_the_guest_μB": 1.61, "highest_filled_orbital": {"eV": -0.11, "percent_on_the_guest": 27}, "lowest_empty_orbital": {"eV": 0.88, "percent_on_the_guest": 3}}}}, "DD-RSH-CAM": {"moments_and_shares": "Hirshfeld's and Voronoi's, in our DFT code", "by_charge": {"+3": {"is_settled": false, "nearest_atoms_Å": {"Te": [2.81, 2.82, 2.85, 2.86, 2.88, 2.9], "Sb": [3.47, 3.48]}, "largest_move_of_a_host_atom_Å": 0.28, "the_cell's_moment_μB": 1, "moment_on_the_guest_μB": 1.0, "highest_filled_orbital": {"eV": -0.28, "percent_on_the_guest": 2}, "lowest_empty_orbital": {"eV": 0.68, "percent_on_the_guest": 10}}, "+2": {"is_settled": false, "nearest_atoms_Å": {"Te": [2.9, 2.9, 2.9, 2.91, 2.91, 2.93], "Sb": [3.45, 3.46]}, "largest_move_of_a_host_atom_Å": 0.26, "the_cell's_moment_μB": 2, "moment_on_the_guest_μB": 1.68, "highest_filled_orbital": {"eV": -0.21, "percent_on_the_guest": 6}, "lowest_empty_orbital": {"eV": 0.7, "percent_on_the_guest": 2}}}}}, "structure": {"host": {"relaxed_in": "r²SCAN+rVV10", "relaxed_by": "our DFT code", "cell": {"a": 7.526, "b": 4.339, "c": 10.692, "beta": 103.61}, "sites": [["Bi", "2m", 0.3967, 0, 0.1951], ["Sb", "2n", 0.1013, 0.5, 0.8084], ["Te", "1a", 0, 0, 0], ["Te", "1e", 0.5, 0.5, 0], ["Te", "2m", 0.2064, 0, 0.646], ["Te", "2n", 0.2771, 0.5, 0.3604]], "starting_structure": "an ordered model of a disordered alloy, made by putting other elements into a structure from the Materials Project or the Crystallography Open Database and relaxing it with the learned potential PET-OMat"}, "defect_in_r²SCAN+rVV10": {"supercell_vectors_Å": [[-7.526, 8.678, 0.004], [5.016, 4.339, 10.388], [2.51, 8.678, -10.393]], "the_16_nearest_atoms_from_the_guest_by_charge_Å": {"+3": [["Te", -1.07, 2.06, -1.58], ["Te", 1.15, -2.01, 1.61], ["Te", -1.08, -2.08, -1.58], ["Te", -2.39, 0.01, 1.55], ["Te", 2.45, 0.02, -1.51], ["Te", 1.15, 2.12, 1.6], ["Sb", 0.06, -0.03, -3.46], ["Sb", 0.02, 0.06, 3.48], ["Te", -2.46, -4.36, 1.42], ["Te", 2.53, -4.37, -1.41], ["Te", -2.47, 4.4, 1.44], ["Te", -5.07, 0.03, -1.37], ["Te", 2.53, 4.39, -1.39], ["Te", 5.13, 0.01, 1.41], ["Bi", -3.77, 2.1, -3.13], ["Bi", -3.84, -2.1, -3.12]], "+2, not settled": [["Te", 2.57, 0.09, -1.18], ["Te", -1.25, -2.26, -1.17], ["Te", -1.2, 2.29, -1.26], ["Te", 1.11, -1.99, 1.82], ["Te", -2.42, 0.06, 1.72], ["Te", 1.08, 2.16, 1.81], ["Sb", 0.0, 0.16, -3.03], ["Sb", -0.02, 0.11, 3.65], ["Te", 2.47, -4.28, -1.16], ["Sb", 0.05, -4.27, -2.88], ["Te", 2.46, 4.44, -1.15], ["Te", -5.1, 0.08, -1.15], ["Bi", -3.84, -2.07, -2.89], ["Bi", 3.76, -2.15, -2.95], ["Bi", -3.83, 2.19, -2.91], ["Te", -2.53, -4.35, 1.69]], "0": [["Sb", -0.02, 0.38, -2.73], ["Te", -1.32, -2.36, -0.81], ["Te", 2.69, 0.17, -0.93], ["Te", 1.1, -1.86, 1.88], ["Te", -1.27, 2.44, -1.03], ["Te", -2.45, 0.1, 1.84], ["Te", 1.07, 2.24, 1.94], ["Sb", -0.04, 0.14, 3.72], ["Te", 2.41, -4.2, -0.98], ["Sb", -0.03, -4.18, -2.68], ["Bi", -3.78, -2.05, -2.65], ["Bi", 3.72, -2.05, -2.76], ["Te", 2.44, 4.46, -0.97], ["Te", -5.12, 0.13, -0.99], ["Te", 1.15, -1.99, -4.69], ["Bi", 3.75, 2.36, -2.78]]}}}, "notes": {"on all the methods": ["Charges from +4 to −2 were calculated, in a supercell of 50 atoms whose images lie 11.5 Å apart. There, at one mean-value k-point, away from Γ, VASP relaxed 240 defect structures with PBEsol, and then, with r²SCAN+rVV10, the best at each charge that the defect held. A relaxation stops, often at its first step in the second functional, once it is predicted to gain under 4 meV more in the first or 8 meV in the second (16 after its first step), and that gain is counted. One that runs out of steps may have up to 50 meV left. The size correction (after Kumagai and Oba) uses a static permittivity of 27 to 160 by axis. Across a direct gap of only 0.47 eV that permittivity may be too large, and so the correction too small. It may also be unconverged. Of the structures in PBEsol, 168 began from random places, at charges of +4, +3, +2, +1, 0, −1 and −2, and eleven of these came to no usable end. An earlier best structure at each such charge was also relaxed further in PBEsol, towards a tolerance of 0.2 meV. Where PBEsol left other forms near the best there, the lowest few were relaxed in r²SCAN+rVV10 too. Last, six in PBEsol began from the best structure of a nearby charge. That stage found no clearly lower state that is counted. Since the first supercell's size can decide between close structures, six more of them, at charges of +4, +3 and +2, were relaxed in r²SCAN+rVV10 in a larger one too. No clearly lower state came of that.", "Only its likeliest places and some random ones were calculated, so a lower one may have been missed.", "A guest that takes a host atom's site, and leaves that atom between the others, can count as this defect too, but the search often misses such forms. The values aren't compared with those of the two as separate defects, which may cost less.", "Only the nearest neighbours are listed, so longer bonds may be left out.", "Every value leaves out spin–orbit coupling, which in r²SCAN+rVV10 narrows the host's gap by 0.35 eV (78%).", "The host was relaxed with its symmetry kept. On a coarser k-mesh that both codes took, VASP's gap with the supercell's PAW files differs from our DFT code's in HSE06 by −0.069 eV (−11.4%), and in DD-RSH-CAM by −0.055 eV (−11.9%). The conduction-band bottom is set by our DFT code's gap, so depths below it from VASP's cells would change by as much against VASP's own.", "DD-RSH-CAM's share of exact exchange comes from the electronic permittivity in r²SCAN, and wasn't made self-consistent. Fitted to the screening in the random-phase approximation on r²SCAN's bands, its inverse range is 1.17 Å⁻¹.", "Spin–orbit coupling closes the host's gap in r²SCAN, or nearly does, and may invert its bands, so that gap's change may understate how far the edges move.", "The search can still miss a lower structure. In 91 settled defects of a random sample, twelve further random starting structures at each charge that they held lowered the least energy at some Fermi level by over 0.1 eV in 11, in r²SCAN's first supercell. The median of those falls was 0.4 eV (17% of the gap), and the largest 1.9 eV. Counting unstable charges too, 27 of 424 states fell by over 0.1 eV. This record's search had one more round than was tested there, and how often that still misses a structure wasn't measured.", "To scale any error here, 0.1 eV is 17% of this crystal's gap in HSE06. The tests and other runs of ours that the methods' notes cite mostly used earlier builds of the programs."], "on r²SCAN+rVV10": ["Aligned by the mean electrostatic potential, HSE06's valence-band top lies 0.16 eV below r²SCAN+rVV10's, and its conduction-band bottom 0.01 eV above r²SCAN+rVV10's, whose gap is 0.44 eV with the supercell's settings. Unless it is said below, a deep level stays put while those edges move, so its depth changes by that edge's shift.", "With r²SCAN+rVV10, VASP also relaxed the states that are stable or nearly so in a larger supercell, of 100 atoms whose images lie 15.1 Å apart, and corrected them likewise. That changed their energies by +0.31 eV at +4, +0.20 eV at +3, +0.18 eV at +3 with the electron trapped, +0.11 eV at +2, +0.25 eV at +1, +0.29 eV at 0 and +0.42 eV at −1. In that cell they and the perfect crystal were last relaxed with four k-points in place of one, which by itself changed their energies by up to 0.04 eV, except that a state with a trapped or a widely spread carrier kept one, and takes that change from a state without it. The results include those changes, while the structures and the relaxation that follows a capture are the first cell's. Any other charge takes the change of the nearest one that was repeated without a trapped carrier. Counting from the valence-band top, the first cell alone gave (+4/+3) at 0.11 eV; (+3/+2) at 0.40 eV; (+2/+1) at 0.46 eV; (+1/0) at 0.55 eV. A still larger cell might move the formation energy by up to as much again, either way.", "The level (+2/0) takes more than one electron at once, but there the charge +1 lies 0.00 eV higher, so near that a negative U isn't shown. No negative state was found to be stable in the gap (though the crossing (0/−1) lies only 0.21 eV inside the conduction band).", "At a charge of +3, with one unpaired electron and 75% of the atoms' spin on one Ti, it has 6 Te at 2.81 to 2.89 Å. At a charge of +2, with two unpaired electrons and 80% of the atoms' spin on one Ti, it has 6 Te at 2.83 to 3.02 Å and 1 Sb at 3.03 Å. At a charge of 0, with two unpaired electrons and 72% of the atoms' spin on one Ti, it has 1 Sb at 2.75 Å and 6 Te at 2.82 to 3.15 Å.", "These energies put the crystal 2 meV per atom above its competing phases of other formulas, which is within the functional's error, so it is taken as level with them, which narrows the chemical potentials' range or fixes them. From its element at 0 K, whatever else that would form, it costs 2.07 eV less.", "At a charge of +3 the defect can capture an electron from the conduction-band bottom, which frees 0.30 eV. The atoms then move, by 7.0 amu^½ Å in mass-weighted distance, and give 0.01 eV to phonons, so the emission peaks at 0.29 eV. They relax too little within the cell for the phonons' energy to be told from noise, but by a classical estimate the band is 0.05 eV wide at half its height at 300 K. As it came, that energy is 25 meV, for a Huang–Rhys factor of 0.4, which is only for information. The two states' parabolas cross 2.1 eV up, which is the classical barrier to capture without light. Any error in HSE06's gap passes into these energies. This isn't the light of a transition within Ti's own d or f shells, which wasn't calculated. With so little relaxation the barrier can't be told from noise either. In our tests of an earlier version of this method in GaN, emission peaks were 0.15 to 0.9 eV too low, or 4 to 26% of its gap.", "Where Ti has a partly filled d or f shell, its levels are less sure, since r²SCAN misplaces such a shell. The spin isn't settled, since in the first supercell, with no unpaired electrons the charge of +2 lies only about 0.13 eV higher than with two.", "At a charge of −1 and −2, where it isn't stable, the last carriers may be the band's own, which only so small a cell holds near the defect.", "The chemical potentials rest on energies at 0 K in r²SCAN+rVV10, by our DFT code, of the elements, the host and any competing phases, each relaxed within its symmetry and searched for lower magnetic states in small cells. Those phases were picked from lists of known and predicted crystals by earlier calculations and learned potentials' estimates, so one may have been missed. Unmeasured cells that seem to be only the host with a little of the guest weren't counted."], "on HSE06": ["Our DFT code then relaxed the perfect cell and eleven of the defect's structures in HSE06, on the same lattice but without dispersion forces. The perfect cell's atoms moved by up to 0.05 Å, which gained 0.05 eV, and the defect's structures were given the same moves beforehand. The valence-band top and the gap of 0.63 eV are HSE06's by our DFT code for the crystal's own cell, whose atoms were relaxed likewise, but on a k-mesh and with its symmetry kept. That widened the gap by 0.03 eV.", "At each structure's end our DFT code searched for a lower electronic state, with the net spin free. The atoms were held in that search, so it can miss a state that is lower only once they have moved. At a charge of −2 the state that counts is that search's, with opposed moments and no net spin, and lies 0.14 eV below the state with no net spin from which the search began, which is part of its gain on relaxing.", "With r²SCAN+rVV10, VASP also relaxed the states that are stable or nearly so in a larger supercell, of 100 atoms whose images lie 15.1 Å apart, and corrected them likewise. That changed their energies by +0.31 eV at +4, +0.20 eV at +3, +0.11 eV at +2, +0.25 eV at +1, +0.29 eV at 0 and +0.42 eV at −1. In that cell they and the perfect crystal were last relaxed with four k-points in place of one, which by itself changed their energies by up to 0.04 eV, except that a state with a trapped or a widely spread carrier kept one, and takes that change from a state without it. HSE06 wasn't run in that cell, and its energies at those charges are given the same changes. Any other charge takes the change of the nearest one that was repeated without a trapped carrier. Where its own electron is spread and not trapped, that state takes the change of the one without it.", "As the Fermi level rises through the gap, the defect's charge seems to go from +3 to +2, then +1, then 0. (+3/+2) lies 0.24 eV above the valence-band top and 0.39 eV below the conduction-band bottom. (+2/+1) isn't settled: at a charge of +1, a further electron may well be held like the one before it, but this method can't show by how much. (+1/0) isn't settled: at a charge of +1, a further electron may well be held like the one before it, but this method can't show by how much. It isn't known whether the defect can turn negative.", "Counting from the valence-band top, the study from r²SCAN+rVV10's energies, in HSE06's gap of 0.60 eV on r²SCAN's structure, has (+3/+2) at 0.30 eV; (+2/0) at 0.59 eV.", "At a charge of +3, with one unpaired electron and 87% of the atoms' spin on one Ti, it has 6 Te at 2.79 to 2.88 Å. At a charge of +2, with two unpaired electrons and 81% of the atoms' spin on one Ti, it has 6 Te at 2.87 to 2.92 Å and 2 Sb at 3.44 Å.", "At a charge of −2 it can rearrange, but the best such structure that was found misses being stable by 0.78 eV where it comes nearest: it has 1 Sb at 2.70 Å and 6 Te at 2.80 to 3.23 Å.", "The defect's own relaxation in HSE06 gained 0.06 eV at +4, 0.03 eV at +3, 0.12 eV at +2, 0.04 eV at +1, 0.06 eV at 0, 0.06 eV at −1 and 0.21 eV at −2.", "At a charge of +3 the defect can capture an electron from the conduction-band bottom, which frees 0.39 eV. The atoms then move, by 3.6 amu^½ Å in mass-weighted distance, and give 0.08 eV to phonons, so the emission peaks at 0.31 eV. They relax too little within the cell for the phonons' energy to be told from noise, but by a classical estimate the band is 0.15 eV wide at half its height at 300 K. As it came, that energy is 15 meV, for a Huang–Rhys factor of 5.4, which is only for information. The two states' parabolas cross 0.28 eV up, which is the classical barrier to capture without light. Any error in HSE06's gap passes into these energies. This isn't the light of a transition within Ti's own d or f shells, which wasn't calculated. With so little relaxation the barrier can't be told from noise either. This hybrid's light, as it's calculated here, wasn't checked against measurement.", "Where Ti has a partly filled d or f shell, its levels are less sure, since its starting structures and spins come from semilocal functionals, and a hybrid too can misplace such a shell. That near the valence-band top, and at so high a charge, (+3/+2) may not lie in the gap at all, given the error of the correction for the cell's size.", "These further numbers aren't settled. By HSE06's own states, at +4, +3, +2, +1, 0, −1 and −2, (+1/0) lies 0.05 eV inside the conduction band, and (+2/+1) lies 0.12 eV inside the conduction band."], "on DD-RSH-CAM": ["Our DFT code then relaxed the perfect cell and eleven of the defect's structures in DD-RSH-CAM, on the same lattice but without dispersion forces. The perfect cell's atoms moved by up to 0.02 Å, which gained 0.00 eV, and the defect's structures were given the same moves beforehand. The valence-band top and the gap of 0.47 eV are DD-RSH-CAM's by our DFT code for the crystal's own cell, whose atoms were relaxed likewise, but on a k-mesh and with its symmetry kept. That widened the gap by 0.01 eV. DD-RSH-CAM's share of exact exchange falls from 100% at short range to 3% at long range, which is the inverse of the crystal's electronic permittivity, and is half way between at 0.4 Å.", "At each structure's end our DFT code searched for a lower electronic state, with the net spin free. The atoms were held in that search, so it can miss a state that is lower only once they have moved. At a charge of +4 it found a state 0.09 eV lower, with a net moment of 0.0 μB, which isn't counted, since a carrier is in a band or a wide orbital there, which gains too much by exchange with itself in so small a cell. At a charge of −2 the state that counts is that search's, with opposed moments and no net spin, and lies 0.24 eV below the state with no net spin from which the search began, which is part of its gain on relaxing.", "With r²SCAN+rVV10, VASP also relaxed the states that are stable or nearly so in a larger supercell, of 100 atoms whose images lie 15.1 Å apart, and corrected them likewise. That changed their energies by +0.31 eV at +4, +0.20 eV at +3, +0.11 eV at +2, +0.25 eV at +1, +0.29 eV at 0 and +0.42 eV at −1. In that cell they and the perfect crystal were last relaxed with four k-points in place of one, which by itself changed their energies by up to 0.04 eV, except that a state with a trapped or a widely spread carrier kept one, and takes that change from a state without it. DD-RSH-CAM wasn't run in that cell, and its energies at those charges are given the same changes. Any other charge takes the change of the nearest one that was repeated without a trapped carrier. Where its own electron is spread and not trapped, that state takes the change of the one without it.", "As the Fermi level rises through the gap, the defect's charge seems to go from +3 to +2, then +1, then 0. (+3/+2) lies 0.04 eV above the valence-band top and 0.43 eV below the conduction-band bottom. (+2/+1) isn't settled: at a charge of +1, a further electron may well be held like the one before it, but this method can't show by how much. (+1/0) isn't settled: at a charge of +1, a further electron may well be held like the one before it, but this method can't show by how much. It isn't known whether the defect can turn negative.", "Counting from the valence-band top, the study from r²SCAN+rVV10's energies, in HSE06's gap of 0.6 eV, has (+3/+2) at 0.30 eV; (+2/0) at 0.59 eV. That puts (+3/+2) 0.30 eV and (+2/0) 0.01 eV below HSE06's conduction-band bottom.", "At a charge of +3, with one unpaired electron and 88% of the atoms' spin on one Ti, it has 6 Te at 2.81 to 2.90 Å. At a charge of +2, with two unpaired electrons and 84% of the atoms' spin on one Ti, it has 6 Te at 2.90 to 2.93 Å and 2 Sb at 3.46 Å.", "The defect's own relaxation in DD-RSH-CAM gained 0.02 eV at +4, 0.05 eV at +3, 0.16 eV at +2, 0.03 eV at +1, 0.08 eV at 0, 0.07 eV at −1 and 0.26 eV at −2.", "Where Ti has a partly filled d or f shell, its levels are less sure, since its starting structures and spins come from semilocal functionals, and a hybrid too can misplace such a shell. That near the valence-band top, and at so high a charge, (+3/+2) may not lie in the gap at all, given the error of the correction for the cell's size.", "These further numbers aren't settled. By DD-RSH-CAM's own states, at +4, +3, +2, +1, 0, −1 and −2, (+1/0) lies 0.07 eV inside the conduction band, and (+2/+1) lies 0.27 eV inside the conduction band. The energy of so spread an electron depends on the cell. At its one k-point, the perfect crystal's lowest empty level lies 0.25 eV above the conduction-band bottom, and the electron gains up to 0.06 eV by exchange with itself."]}, "run_times": ["HSE06 single point, with a search for lower states, in our DFT code, 2 runs (50 to 51 atoms): 785 to 821 s each on 8 vCPUs (Intel Xeon).", "HSE06 relaxation, with a search for lower states, in our DFT code, 13 runs (50 to 51 atoms): 300 to 5,944 s each on 8 vCPUs (AMD EPYC, Intel Xeon).", "HSE06 band edges of the host in our DFT code, 2 runs (10 atoms): 20 to 21 s each on 16 vCPUs (Intel Xeon).", "HSE06 relaxation of the host's own cell in our DFT code (10 atoms): 47 s on 8 vCPUs (AMD EPYC).", "DD-RSH-CAM single point, with a search for lower states, in our DFT code (50 atoms): 683 s on 8 vCPUs (Intel Xeon).", "DD-RSH-CAM relaxation, with a search for lower states, in our DFT code, 12 runs (50 to 51 atoms): 619 to 10,576 s each on 8 vCPUs (AMD EPYC, Intel Xeon).", "DD-RSH-CAM band edges of the host in our DFT code, 2 runs (10 atoms): 20 to 38 s each on 16 vCPUs (AMD EPYC, Intel Xeon).", "DD-RSH-CAM relaxation of the host's own cell in our DFT code (10 atoms): 58 s on 8 vCPUs (AMD EPYC).", "HSE06 single point of a reference in our DFT code (2 atoms): 21 s on 8 vCPUs (AMD EPYC).", "r²SCAN+rVV10 single point, with a search for lower states, in our DFT code, 4 runs (50 to 51 atoms): 89 to 261 s each on 8 vCPUs (AMD EPYC, Intel Xeon).", "r²SCAN+rVV10 single point of a reference in our DFT code (2 atoms): 5 s on 8 vCPUs (AMD EPYC)."]}